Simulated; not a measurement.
{"formula": "C16H26O2S2", "space_group": "P-1", "property": "spin–orbit splittings at the band edges", "method": {"name": "r²SCAN with spin–orbit coupling", "program": "dft", "known_error": "In our tests on 11 semiconductors with no atom heavier than tellurium, r²SCAN's split-off energies were typically 5% under the measured ones (in Carrier and Wei, arXiv:cond-mat/0403409), while its gaps are usually too narrow, and its spin splittings have had only one test against measurement (Sakano et al., arXiv:1205.3005)."}, "notes": ["The bands, and so the gap, were made self-consistent with spin–orbit coupling, with no atom moved.", "The crystal has an inversion, which with time reversal keeps every level twofold, so no band's spins are split.", "Coordinates of k are in the reciprocal axes of the conventional cell.", "The remaining notes are on the crystal's structure and ground state.", "In a crystal of molecules, the gap in r²SCAN+rVV10 was typically 35 to 45% narrower than by G₀W₀ in our tests."], "values": {"r²SCAN_gap_without_the_coupling_eV": 3.76, "r²SCAN_gap_with_the_coupling_eV": 3.76, "valence_top_at": "zone-boundary point k = (0.5, 0, −0.5)", "conduction_bottom_at": "zone-boundary point k = (0.5, 0, 0)", "valence_spin_splitting_meV": 0, "valence_spin_splitting_coefficient_α_eV_Å": 0, "conduction_spin_splitting_meV": 0, "conduction_spin_splitting_coefficient_α_eV_Å": 0}, "structure": {"cell": {"a": 5.767, "b": 6.419, "c": 10.821, "alpha": 82.47, "beta": 90.68, "gamma": 85.21}, "sites": [["C", "2i", 0.0271, 0.2799, 0.1501], ["C", "2i", 0.0173, 0.2991, 0.5701], ["C", "2i", 0.0337, 0.0851, 0.6443], ["C", "2i", 0.18, 0.5613, 0.4226], ["C", "2i", 0.197, 0.3626, 0.4922], ["C", "2i", 0.2189, 0.788, 0.843], ["C", "2i", 0.3299, 0.7666, 0.9732], ["C", "2i", 0.3668, 0.667, 0.7566], ["H", "2i", 0.0205, 0.4406, 0.1013], ["H", "2i", 0.1381, 0.9579, 0.3258], ["H", "2i", 0.1026, 0.2832, 0.2424], ["H", "2i", 0.1416, 0.1786, 0.0991], ["H", "2i", 0.1182, 0.9652, 0.5931], ["H", "2i", 0.2256, 0.8555, 0.0354], ["H", "2i", 0.2771, 0.6606, 0.6679], ["H", "2i", 0.3209, 0.611, 0.363], ["H", "2i", 0.3513, 0.2553, 0.4869], ["H", "2i", 0.3423, 0.6011, 1.0137], ["H", "2i", 0.4064, 0.504, 0.7999], ["H", "2i", 0.5047, 0.8198, 0.9711], ["H", "2i", 0.5301, 0.7381, 0.7383], ["O", "2i", 0.4519, 0.1202, 0.748], ["S", "2i", 0.2098, 0.0774, 0.7874]], "relaxed_in": "r²SCAN+rVV10", "starting_structure": "a measured one from the Crystallography Open Database"}, "ground_state": {"method": "r²SCAN+rVV10", "program": "dft", "energy_above_hull_meV_per_atom": 118, "magnetic_order": "none"}, "notes_on_the_results": {"notes": ["Without the coupling, neither edge is a threefold level that lies clear of the other bands, so no split-off energy is given.", "The remaining notes are on the crystal's structure and ground state.", "Its volume ends 8% smaller than in the measured structure from which it began. The calculation leaves out thermal and zero-point expansion."]}, "run_times": {"this_property": ["r²SCAN single point, 2 runs (46 atoms): 4 s (24 k-points) and 9 s (108 k-points) on 16 vCPUs (AMD EPYC).", "r²SCAN single point with band energies, 3 runs (46 atoms, 24 k-points): from 7 s (bands at 15 k-points) to 21 s (bands at 131 k-points) on 16 vCPUs, summing to 39 s.", "r²SCAN+SOC single point with band energies (46 atoms, 24 k-points, with a search for the band edges over many further k-points): 12 s on 16 vCPUs (AMD EPYC).", "Together these used 17 vCPU-minutes."]}}